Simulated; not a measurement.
{"fragment": "AlI3", "formula": "AlI3", "covered_by": "CH2CHCH2*, 3 in the cell, or 3.0 a nm²", "face": "RhAl(110)", "about": "Part of a network of reactions for the thermal atomic layer deposition of RhAl on itself. The slab was cut from the crystal at rev-vdW-DF2's lattice (a = 2.990 Å), and is 6.4 Å thick, with its lowest 50% of atoms held and Al and Rh outermost. In rev-vdW-DF2 it had the lowest surface energy of 8 endings of 5 low-index faces that aren't polar, each in its smallest cell, at chemical potentials midway between those of the film's equilibria with its two neighbouring solids. In rev-vdW-DF2's tests of this slab with Cl, CO and an adatom, a finer k-mesh than the energies' moved an energy of adsorption by up to 0.04 eV (2.3%), a wider cell (where the site was the same) by 0.009 eV (0.5%), and more held layers by 0.06 eV (3.7%), where the percentages are of those energies' mean size.", "method": "Plane-wave PAW DFT in our DFT code. rev-vdW-DF2 made the structures and vibrations, from starts that learned potentials proposed, and r²SCAN+rVV10, optB88-vdW and RPBE are single points on those structures. optB88-vdW is close kin to rev-vdW-DF2, so their agreement shows little. RPBE has no dispersion, so it binds large fragments too weakly, to the slab and to each other. A star marks what is adsorbed. Energies are electronic, with no zero-point energy unless they say so. PET-MAD ran with D3 dispersion. The slab is Al32Rh32, with its lowest 32 atoms held, in a cell of 1.01 nm² by 25 Å, with a dipole correction. Its k-mesh is 2×2 shifted for structures and 3×3 for energies, which are extrapolated from a Gaussian smearing of 0.2 eV. Each energy had a search for lower electronic states. rev-vdW-DF2's also tested for a magnet, and the other methods have spin only where it found one. In a bond or a structure the slab's atoms are marked (s) and the layer's (l), and z is from the slab's highest atom under the layer alone. Atoms count as bonded within 1.22 times the sum of their covalent radii plus 0.1 Å, and hollows of different stacking aren't told apart. Wavenumbers are with the slab held still, so by the reduced mass the stretch of a bond to one of its atoms is too low, by up to about half where that atom is much the lighter. The layer is held still too, so the stretch of a heavy atom's bond to one of its light atoms can be several times too low. The layer's copies are spectators, and whatever the equation names is added to them. Every structure has that same count, which stay whole on the slab but are arranged anew, and its energy is taken against the layer alone, as its own search arranged it, which needn't be the lowest way. What is added can squeeze the spectators into the rest of a small cell, which can cost more than on a wide face at this coverage. Only a metal atom that is added, bare or in a complex, may bond to spectators, and not if one of its ligands is their like. Any other bond to one counts as another species, and so as another step. Whether such a layer would form, or last at a process's temperature, isn't tested here.", "the_layer_alone_in_rev-vdW-DF2": {"copies_by_their_bonds": {"C to 1 Rh (×3)": 3}}, "known_errors": ["Against 9 binding energies of H, O and small molecules on Ru, Rh and Ir, derived from measurements, the mean absolute error was 0.33 eV (29% of the mean size) in rev-vdW-DF2, 0.49 (43%) in r²SCAN+rVV10, 0.33 (29%) in optB88-vdW and 0.29 (25%) in RPBE. In rev-vdW-DF2, all of them were too strong. RPBE's error is mostly that of NH₃ and two alkanes, which it binds too weakly or not at all. In rev-vdW-DF2, 7 differences between them of over 0.2 eV (0.61 on average) were 25% off, and 100% had the right sign. So rev-vdW-DF2 missed our pass mark (0.2 eV and 25%, with differences under 50% off and 85% right in sign). Trends between faces are barely tested. No measured case had a halogen, a precursor or a large ligand, or was on Mo or a compound.", "In all 26 whole reactions that were checked against tabulated enthalpies (of metal halides, carbonyls and RuO₄), all four methods put the way from the gaseous precursor to the film too far uphill, by a mean 1.6 to 1.9 eV a molecule (47% to 57% of the mean size). Their spread doesn't show this error, and how it's shared among the steps is unknown.", "That check is of clean faces. Among spectators only two values were checked, water's binding among O on Ru and CO's barrier to burning among O on Rh (with 0.44 of a layer, against the measured 0.5), and the mean absolute error was 0.18 eV (20% of the mean size) in rev-vdW-DF2, 0.33 (37%) in r²SCAN+rVV10, 0.18 (21%) in optB88-vdW and 0.27 (30%) in RPBE. These are too few for a pass.", "A lower arrangement may exist. A fragment that is no step's reactant has seldom had such a start.", "Of 161 random states and tops on covered faces, a search twice as long from another seed found one lower by over 0.1 eV for 29 (18%), by 1.12 eV at most, and only a higher one for 25. It found one for 1 of the 2 that had none.", "In 14 random cases with no spin in the narrower cells, VASP's r²SCAN+rVV10 gave the saddles' heights over their two ends within 0.008 eV of this program's on average (1.0% of their mean size), and 0.04 eV at worst."], "search": "The learned potential PET-MAD relaxed 56 starts, and then 32 changes to the lowest. The starts brought the free molecule down onto the layer or into a hole in it, or took its poses from the clean face, so a lower form may lie behind a barrier. One more had DFT's state on the clean face, held while the spectators settled. Some were set aside, as it broke up (2 starts); a spectator rose out of contact with the slab (1 start). Another learned potential relaxed the lowest again. DFT relaxed 5 of the proposed structures.", "reaction": "AlI3(g) → AlI3*", "its_energy_eV": {"covered": {"rev-vdW-DF2": -2.36, "r²SCAN+rVV10": -2.65, "optB88-vdW": -2.34, "RPBE": -0.38, "range": "2.27 eV, 117% of their mean size (0.31 eV without RPBE)", "signs": "agree"}, "clean": {"rev-vdW-DF2": -3.07, "r²SCAN+rVV10": -3.33, "optB88-vdW": -2.98, "RPBE": -1.58}}, "rise_from_the_clean_face_eV": {"rev-vdW-DF2": 0.71, "r²SCAN+rVV10": 0.68, "optB88-vdW": 0.64, "RPBE": 1.2, "range": "0.56 eV, 69% of their mean size (0.07 eV without RPBE)", "signs": "agree"}, "entrance": "PET-MAD pressed the molecule through the layer onto the slab and lifted it off in several ways, and DFT relaxed only the highest point of the lowest one or two, with the height of its centre held and springs that keep its bonds from stretching far, which can raise it. A point whose layer then moved by over 0.8 Å is passed over, so the easiest way in may be lower. It lay 5.5 Å from the slab, and at -0.49 eV against the free molecule in rev-vdW-DF2. So no clear barrier over the gas was seen, but the potential may hide one further in. The layer moved by up to 0.3 Å in that relaxation, so a point further in may lie higher.", "in_rev-vdW-DF2": {"bonded": "Al to 1 Rh; I to 1 Rh", "bonded_on_the_clean_face": "Al to 2 Al and 1 Rh; I to 1 Rh (×3)", "bonds_to_the_slab_Å": {"Al1–Rh(s)": [2.45], "I2–Rh(s)": [2.79]}, "own_bonds_Å": {"Al1–I2": 2.7, "Al1–I3": 2.62, "Al1–I4": 2.6}, "bader_charge_e": 0.04, "bader_charges_e": {"Al1": 1.86, "I2": -0.47, "I3": -0.67, "I4": -0.68}, "work_function_eV": {"the_layer_alone": 3.93, "with_it": 5.04}, "wavenumbers_cm-1": "35 39 51 57 62 80 82 92 115 234 279 325", "to_the_nearest_spectators_Å": ["Al1–H(l) 2.74", "I4–H(l) 2.75", "I2–H(l) 2.79"], "structure_Å": "Al1 0.00 0.00 2.30; I2 -1.30 -2.33 2.71; I3 -1.68 1.29 3.84; I4 1.96 -0.23 4.00; Rh(s) 0.40 0.36 -0.10; Rh(s) -1.31 -2.06 -0.07; H(l) 1.15 2.46 2.61; H(l) 3.73 -1.62 2.43; H(l) 1.30 -3.29 2.39"}, "doubts": ["Some of these results are doubtful; see the notes after them."], "notes_on_the_results": {"doubts": ["In rev-vdW-DF2 3 of 4 starts of AlI3* on the clean face didn't stay as they were. The lowest of those became AlI2* + I*, 0.26 eV below the given state, which may be short-lived.", "On PET-MAD 93 of 112 starts of AlI3* on the clean face broke up, so it may split as it lands. Its state is only the lowest that stayed whole."]}, "run_times": ["a search for a fragment's layers with the learned potential PET-MAD (144 atoms): 6,071 s on 16 vCPUs (AMD EPYC).", "anneals by molecular dynamics, and relaxations with a learned potential, and not DFT (88 atoms): 100 s on one shared H100.", "relaxations with a learned potential, and not DFT, 2 runs (88 to 92 atoms): 1 to 2 s each on one shared H100.", "rev-vdW-DF2 relaxation of a slab in our DFT code, 9 runs (88 to 92 atoms): 84 to 336 s each on 16 vCPUs (AMD EPYC, Intel Xeon).", "rev-vdW-DF2 single point on a slab in our DFT code, with a search for lower electronic states, 6 runs (88 to 92 atoms): 27 to 430 s each on 16 vCPUs (AMD EPYC, Intel Xeon).", "a search for a fragment's poses with the learned potential PET-MAD (68 atoms): 393 s on 16 vCPUs (AMD EPYC).", "a search for a fragment's poses among spectators with the learned potential PET-MAD (92 atoms): 856 s on 16 vCPUs (AMD EPYC).", "a search for spectators' places around a held fragment with the learned potential PET-MAD (92 atoms): 115 s on 16 vCPUs (AMD EPYC).", "r²SCAN+rVV10 single point on a slab in our DFT code, with a search for lower electronic states, 4 runs (88 to 92 atoms): 109 to 322 s each on 16 vCPUs (AMD EPYC, Intel Xeon).", "optB88-vdW single point on a slab in our DFT code, with a search for lower electronic states, 4 runs (88 to 92 atoms): 39 to 95 s each on 16 vCPUs (AMD EPYC, Intel Xeon).", "RPBE single point on a slab in our DFT code, with a search for lower electronic states, 4 runs (88 to 92 atoms): 27 to 95 s each on 16 vCPUs (AMD EPYC, Intel Xeon).", "rev-vdW-DF2 force constants of an adsorbate by finite differences in our DFT code (92 atoms): 294 s on 16 vCPUs (AMD EPYC).", "rev-vdW-DF2 relaxation with a molecule's height held in our DFT code, with the learned potential PET-MAD choosing the steps, 2 runs (92 atoms): 68 to 107 s each on 16 vCPUs (AMD EPYC)."]}